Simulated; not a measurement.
{"fragment": "AlCl3", "formula": "AlCl3", "covered_by": "N(CH3)2*, 5 in the cell, or 3.6 a nm²", "face": "Al₃Ta(110)", "about": "Part of a network of reactions for the thermal atomic layer deposition of Al3Ta on itself. The slab was cut from the crystal at rev-vdW-DF2's lattice (a = 3.846, c = 8.550 Å), and is 8.1 Å thick, with its lowest 57% of atoms held and Al outermost. In rev-vdW-DF2 it had the lowest surface energy of 23 endings of 9 low-index faces that aren't polar, each in its smallest cell, at chemical potentials midway between those of the film's equilibria with its two neighbouring solids. In rev-vdW-DF2's tests of this slab with Cl, CO and an adatom, a finer k-mesh than the energies' moved an energy of adsorption by up to 0.01 eV (0.7%), a wider cell (where the site was the same) by 0.01 eV (0.6%), and more held layers by 0.04 eV (2.3%), where the percentages are of those energies' mean size.", "method": "Plane-wave PAW DFT in our DFT code. rev-vdW-DF2 made the structures and vibrations, from starts that learned potentials proposed, and r²SCAN+rVV10, optB88-vdW and RPBE are single points on those structures. optB88-vdW is close kin to rev-vdW-DF2, so their agreement shows little. RPBE has no dispersion, so it binds large fragments too weakly, to the slab and to each other. A star marks what is adsorbed. Energies are electronic, with no zero-point energy unless they say so. PET-MAD ran with D3 dispersion. The slab is Al66Ta18, with its lowest 48 atoms held, in a cell of 1.40 nm² by 27.5 Å, with a dipole correction. Its k-mesh is 2×2 shifted for structures and 3×3 for energies, which are extrapolated from a Gaussian smearing of 0.2 eV. Each energy had a search for lower electronic states. rev-vdW-DF2's also tested for a magnet, and the other methods have spin only where it found one. In a bond or a structure the slab's atoms are marked (s) and the layer's (l), and z is from the slab's highest atom under the layer alone. Atoms count as bonded within 1.22 times the sum of their covalent radii plus 0.1 Å, and hollows of different stacking aren't told apart. Wavenumbers are with the slab held still, so by the reduced mass the stretch of a bond to one of its atoms is too low, by up to about half where that atom is much the lighter. The layer is held still too, so the stretch of a heavy atom's bond to one of its light atoms can be several times too low. The layer's copies are spectators, and whatever the equation names is added to them. Every structure has that same count, which stay whole on the slab but are arranged anew, and its energy is taken against the layer alone, as its own search arranged it, which needn't be the lowest way. What is added can squeeze the spectators into the rest of a small cell, which can cost more than on a wide face at this coverage. Only a metal atom that is added, bare or in a complex, may bond to spectators, and not if one of its ligands is their like. Any other bond to one counts as another species, and so as another step. Whether such a layer would form, or last at a process's temperature, isn't tested here.", "the_layer_alone_in_rev-vdW-DF2": {"copies_by_their_bonds": {"N to 2 Al": 5}}, "known_errors": ["Against 9 binding energies of H, O and small molecules on Ru, Rh and Ir, derived from measurements, the mean absolute error was 0.33 eV (29% of the mean size) in rev-vdW-DF2, 0.49 (43%) in r²SCAN+rVV10, 0.33 (29%) in optB88-vdW and 0.29 (25%) in RPBE. In rev-vdW-DF2, all of them were too strong. RPBE's error is mostly that of NH₃ and two alkanes, which it binds too weakly or not at all. In rev-vdW-DF2, 7 differences between them of over 0.2 eV (0.61 on average) were 25% off, and 100% had the right sign. So rev-vdW-DF2 missed our pass mark (0.2 eV and 25%, with differences under 50% off and 85% right in sign). Trends between faces are barely tested. No measured case had a halogen, a precursor or a large ligand, or was on Mo or a compound.", "In all 26 whole reactions that were checked against tabulated enthalpies (of metal halides, carbonyls and RuO₄), all four methods put the way from the gaseous precursor to the film too far uphill, by a mean 1.6 to 1.9 eV a molecule (47% to 57% of the mean size). Their spread doesn't show this error, and how it's shared among the steps is unknown.", "That check is of clean faces. Among spectators only two values were checked, water's binding among O on Ru and CO's barrier to burning among O on Rh (with 0.44 of a layer, against the measured 0.5), and the mean absolute error was 0.18 eV (20% of the mean size) in rev-vdW-DF2, 0.33 (37%) in r²SCAN+rVV10, 0.18 (21%) in optB88-vdW and 0.27 (30%) in RPBE. These are too few for a pass.", "A lower arrangement may exist. A fragment that is no step's reactant has seldom had such a start.", "Of 161 random states and tops on covered faces, a search twice as long from another seed found one lower by over 0.1 eV for 29 (18%), by 1.12 eV at most, and only a higher one for 25. It found one for 1 of the 2 that had none.", "In 14 random cases with no spin in the narrower cells, VASP's r²SCAN+rVV10 gave the saddles' heights over their two ends within 0.008 eV of this program's on average (1.0% of their mean size), and 0.04 eV at worst."], "search": "The learned potential PET-MAD relaxed 56 starts, and then 32 changes to the lowest. The starts brought the free molecule down onto the layer or into a hole in it, or took its poses from the clean face, so a lower form may lie behind a barrier. Some were set aside, as it broke up (4 starts); one of the slab's atoms left its site (1 start). Another learned potential relaxed the lowest again. DFT relaxed 5 of the proposed structures.", "reaction": "AlCl3(g) → AlCl3*", "its_energy_eV": {"covered": {"rev-vdW-DF2": -1.78, "r²SCAN+rVV10": -1.97, "optB88-vdW": -1.82, "RPBE": -0.05, "range": "1.92 eV, 137% of their mean size (0.19 eV without RPBE)", "signs": "agree"}, "clean": {"rev-vdW-DF2": -2.32, "r²SCAN+rVV10": -2.44, "optB88-vdW": -2.3, "RPBE": -1.45}}, "rise_from_the_clean_face_eV": {"rev-vdW-DF2": 0.54, "r²SCAN+rVV10": 0.46, "optB88-vdW": 0.48, "RPBE": 1.41, "range": "0.95 eV, 131% of their mean size (0.08 eV without RPBE)", "signs": "agree"}, "entrance": "PET-MAD pressed the molecule through the layer onto the slab and lifted it off in several ways, and DFT relaxed only the highest point of the lowest one or two, with the height of its centre held and springs that keep its bonds from stretching far, which can raise it. A point whose layer then moved by over 0.8 Å is passed over, so the easiest way in may be lower. It lay 5.0 Å from the slab, and at -0.38 eV against the free molecule in rev-vdW-DF2. So no clear barrier over the gas was seen, but the potential may hide one further in.", "in_rev-vdW-DF2": {"bonded": "Al to 2 Al and 1 Ta; Cl to 1 Al (×2)", "bonded_on_the_clean_face": "Al to 4 Al and 1 Ta; Cl to 1 Al (×2)", "bonds_to_the_slab_Å": {"Al1–Ta(s)": [2.73], "Al1–Al(s)": [2.85, 2.86], "Cl2–Al(s)": [2.44], "Cl4–Al(s)": [2.44]}, "own_bonds_Å": {"Al1–Cl2": 2.39, "Al1–Cl3": 2.2, "Al1–Cl4": 2.38}, "bader_charge_e": -1.17, "bader_charges_e": {"Al1": 1.35, "Cl2": -0.85, "Cl3": -0.81, "Cl4": -0.86}, "work_function_eV": {"the_layer_alone": 3.1, "with_it": 3.68}, "wavenumbers_cm-1": "78 95 130 136 147 149 173 177 214 263 292 433", "to_the_nearest_spectators_Å": ["Cl3–H(l) 2.50", "Cl3–H(l) 2.50", "Cl4–H(l) 2.70"], "structure_Å": "Al1 0.00 0.00 1.46; Cl2 -1.59 1.58 2.30; Cl3 0.00 -1.43 3.13; Cl4 1.58 1.58 2.30; Ta(s) 0.01 -0.32 -1.25; Al(s) -1.41 1.92 -0.11; Al(s) 1.43 1.92 -0.11; H(l) -2.48 -1.13 3.16; H(l) 2.48 -1.09 3.13; H(l) 2.60 3.99 1.66"}, "run_times": ["a search for a fragment's layers with the learned potential PET-MAD (174 atoms): 5,022 s on 16 vCPUs (AMD EPYC).", "anneals by molecular dynamics, and relaxations with a learned potential, and not DFT (129 atoms): 74 s on one shared H100.", "relaxations with a learned potential, and not DFT, 2 runs (129 to 133 atoms): 1 to 2 s each on one shared H100.", "rev-vdW-DF2 relaxation of a slab in our DFT code, 9 runs (129 to 133 atoms): 98 to 268 s each on 16 vCPUs (AMD EPYC).", "rev-vdW-DF2 single point on a slab in our DFT code, with a search for lower electronic states, 7 runs (129 to 133 atoms): 41 to 799 s each on 16 vCPUs (AMD EPYC, Intel Xeon).", "a search for a fragment's poses with the learned potential PET-MAD (88 atoms): 585 s on 16 vCPUs (Intel Xeon).", "a search for a fragment's poses among spectators with the learned potential PET-MAD (133 atoms): 1,193 s on 16 vCPUs (AMD EPYC).", "r²SCAN+rVV10 single point on a slab in our DFT code, with a search for lower electronic states, 4 runs (129 to 133 atoms): 185 to 225 s each on 16 vCPUs (AMD EPYC).", "optB88-vdW single point on a slab in our DFT code, with a search for lower electronic states, 4 runs (129 to 133 atoms): 74 to 97 s each on 16 vCPUs (AMD EPYC).", "RPBE single point on a slab in our DFT code, with a search for lower electronic states, 4 runs (129 to 133 atoms): 44 to 196 s each on 16 vCPUs (AMD EPYC, Intel Xeon).", "rev-vdW-DF2 force constants of an adsorbate by finite differences in our DFT code (133 atoms): 1,187 s on 16 vCPUs (Intel Xeon).", "rev-vdW-DF2 relaxation with a molecule's height held in our DFT code, with the learned potential PET-MAD choosing the steps, 2 runs (133 atoms): 86 to 154 s each on 16 vCPUs (AMD EPYC)."]}